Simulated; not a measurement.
{"property": "adsorption energy", "adsorbate": "SiHCl3", "adsorbate_name": "trichlorosilane", "adsorbate_formula": "HCl3Si", "surface": "Ru(0001), with a full layer of H in fcc hollows", "series": ["Adsorption of the chlorosilanes on Ru(0001), with a full layer of H in fcc hollows, changing the number of Cl", "Adsorption of SiHCl3 on Ru(0001), changing how the surface is ended"], "definition": "The energy of the slab with one adsorbate, less those of the relaxed clean slab and the free adsorbate, so that a negative one means binding. It has no zero-point, thermal or spin–orbit term.", "method": "Plane-wave PAW DFT, with a dipole correction and Gaussian smearing of 0.2 eV, extrapolated to none. r²SCAN+rVV10 relaxed the slabs at a cutoff of 570 eV with a shifted 2×2 mesh, and their energies are single points with a shifted 3×3 mesh. rev-vdW-DF2 and vdW-DF2 each relaxed the lowest structure and its references again, with no search of its own (so a looser form may be lower in it) and with the slab scaled to its own lattice, at 510 eV (570 for vdW-DF2). The free adsorbate is in a box, at Γ with 0.01 eV of smearing. The DFT code's cutoffs are the middle of a smooth edge, and its single points have its search for lower electronic states. The slab's runs have no spin.", "slab": "The slab was cut from the bulk crystal, with 4 atomic layers. The lowest 2 are held at the bulk's places. Its cell has 64 Ru and 16 H, and one adsorbate on one side, which is 0.99 per nm².", "search": "The learned potential PET-MAD with D3 and another learned potential proposed poses from 208 starts and 48 further moves. DFT took a few steps in 10 trials, and went on to relax 4. The search was for the whole molecule, and didn't look for its reactions, whose products may lie much lower. Starts were put in contact, so a barrier may lie between the gas and a structure here.", "known_errors": "This sort of face wasn't checked against measurements. On others r²SCAN+rVV10 mostly bound small adsorbates too strongly, with mean errors of 23% for atoms, radicals and CO on bare metals, 31% for other molecules there and 41% on bare conducting compounds. Against the RPA on its own structures, on Cu, Ru, Mo and TiN, r²SCAN+rVV10 bound molecules more strongly by 0.42 eV on average (44%, in 38 cases), and atoms and radicals by 0.45 eV (12%, in 17). rev-vdW-DF2 did so by 21% and 13%. In 70 random cases, two searches that were at least as thorough as this one differed by over 0.05 eV in five (by up to 1.2 eV, or about 50%), and in a sixth only one of them found a minimum with the molecule whole. So a lower structure is missed in a few per cent or more. In 25 cases, 1.3 to 2 times the area moved the energy by 0.02 eV on average (1%), and 0.19 at most. On ten metallic faces two more held layers moved CO's and O's energies by 0.06 eV on average (2%), and by 0.13 at most.", "adsorption_energy_eV": {"r²SCAN+rVV10": -0.42, "rev-vdW-DF2": -0.35, "vdW-DF2": -0.36}, "agreement": "The 3 functionals agree on the sign. They span 0.07 eV, or 17% of r²SCAN+rVV10's value.", "in_r²SCAN+rVV10": {"geometry": {"about": "A bond here is a distance within 0.4 Å of the sum of two covalent radii, or 0.3 Å with H.", "binding": "No atom of it is within bonding distance of the surface, and it has no ordinary hydrogen bond.", "pair_that_comes_nearest_to_a_bond_ang": {"adsorbate Cl to surface Ru": 3.92}, "height_of_its_lowest_Cl_over_the_outermost_Ru_ang": 3.9, "its_most_changed_bonds_free_and_adsorbed_ang": {"Si–Cl": [[2.03, 2.031], [2.03, 2.031], [2.03, 2.031]], "Si–H": [[1.466, 1.467]]}, "largest_move_in_the_slab_but_for_H_ang": {"Ru": 0.0}, "shortest_distance_to_its_periodic_images_ang": 7.48}, "parts_of_the_energy_eV": {"straining_the_slab": 0.0, "straining_the_adsorbate": 0.0, "joining_the_two_in_those_shapes": -0.42}, "rVV10's_term_within_the_whole_eV": -0.34, "bader_charges_e": {"net_on_the_adsorbate's_atoms": -0.01}, "dipole_of_the_free_adsorbate_debye": 0.76, "work_function_clean_and_covered_eV": [5.08, 4.73], "d_band_centre_of_the_clean_site_from_the_fermi_level_eV": {"Ru": -1.82}, "vibrations": {"about": "Harmonic and unscaled. The slab is fixed. Modes against the surface are rough, and those under 100 cm⁻¹ aren't listed.", "free_per_cm": [2303, 805, 803, 595, 593, 489, 250, 173, 173], "adsorbed_per_cm": [2298, 799, 798, 587, 586, 487, 247, 171, 171], "change_of_zero_point_energy_on_adsorption_eV": 0.01}, "structure": {"about": "In Å, from the slab's nearest atom, with z along the outward normal.", "cell_ang": [[10.788, 0.0, 0.0], [-5.394, 9.343, 0.0], [0.0, 0.0, 28.0]], "adsorbate": ["Si -0.01 -3.10 3.55", "H -0.02 -3.09 5.02", "Cl 1.58 -4.15 2.88", "Cl 0.10 -1.18 2.88", "Cl -1.73 -3.95 2.88"], "nearest_atoms_of_the_slab": ["H 0.00 0.00 0.00", "H -2.71 -4.69 0.00", "H 2.71 -4.69 0.00", "H -1.35 -2.34 0.01", "H 0.00 -4.69 0.01", "H 1.35 -2.35 0.01", "Ru 1.34 -3.90 -1.03", "Ru 0.00 -1.57 -1.03", "Ru -1.35 -3.90 -1.03", "H -4.04 -2.35 0.01"]}}, "as_the_other_functionals_relaxed_it": {"rev-vdW-DF2": {"lattice_longer_by_percent": 0.5, "distance_from_its_Cl_to_Ru_ang": 3.98}, "vdW-DF2": {"lattice_longer_by_percent": 3.6, "distance_from_its_Cl_to_Ru_ang": 4.08}}, "orbital_levels_from_the_vacuum_eV": {"about": "An empty level within 1.2 eV of the vacuum is left out.", "r²SCAN+rVV10": {"free_adsorbate": {"highest_filled": -8.33}}}, "runs_below": "They are those on the slab with its adsorbate, and any that ran out of memory. The references' had like inputs, and are left out with their warnings. The first steps were stopped after six on purpose, which the DFT code can call a failure.", "run_times": ["relaxations with a learned potential, and not DFT (85 atoms): 10 s on one shared H100.", "search for poses with the learned potential PET-MAD-S 1.6.0 and D3 (85 atoms): 888 s on 16 vCPUs (Intel Xeon).", "r²SCAN+rVV10 first steps from several poses in the DFT code, 3 runs (85 atoms): 421 to 2,202 s each on 8 vCPUs (AMD EPYC, Intel Xeon).", "r²SCAN+rVV10 relaxation, 2 runs (85 atoms): 82 to 158 s each on 8 vCPUs (AMD EPYC, Intel Xeon).", "r²SCAN+rVV10 forces at displaced structures, for vibrations, in the DFT code (85 atoms): 3,528 s on 8 vCPUs (Intel Xeon).", "r²SCAN+rVV10 single point, 4 runs (85 atoms): 315 to 529 s each on 8 vCPUs (AMD EPYC, Intel Xeon).", "rev-vdW-DF2 relaxation (85 atoms): 368 s on 8 vCPUs (AMD EPYC).", "rev-vdW-DF2 single point (85 atoms): 102 s on 8 vCPUs (AMD EPYC).", "vdW-DF2 relaxation (85 atoms): 558 s on 8 vCPUs (AMD EPYC).", "vdW-DF2 single point (85 atoms): 130 s on 8 vCPUs (Intel Xeon)."]}